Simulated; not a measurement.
{"formula": "KSr2NpO5", "space_group": "Immm", "property": "relaxed structure and formation energy", "method": {"name": "r²SCAN", "program": "dft", "known_error": "On compounds of Pa to Cm in our tests, with or without rVV10, it missed over 50 measured formation enthalpies by 0.07 to 0.08 eV per atom and 147 volumes by 2.2% on average."}, "notes": ["A learned potential took the relaxation's first steps, and DFT finished it. No distortion of lower symmetry was looked for, except any that an order of spins or orbitals brings, so the crystal may be unstable against one.", "The values with spin–orbit coupling rest on a further run, with no atom moved and the spins started along c. All the others leave it out. With Pa to Cm we haven't tested the coupling's effect on the formation energy against measurement, and it can differ much between functionals and between programs.", "The hull is built from a list of measured and predicted phases of these elements, in the same method. Most of those were relaxed by a learned potential and then loosely by DFT, which in a few left the potential's cell as it was.", "In our tests the cohesive energies of Th to Cm missed by up to 1 eV per atom.", "A label such as O1 counts that element's sites, in the structure's order.", "The formation energy is relative to bcc K, fcc Sr (ferromagnetic in r²SCAN, unlike the real metal; the moments lower that metal by about 8 meV per Sr atom), α-Np and O₂ molecules.", "Our list of phases has no other structure of this formula, so none was compared.", "A partly filled 5f shell has several states in r²SCAN, and a calculation can end in one that is up to 0.1 eV per atom above the lowest, with another gap and another ranking of the magnetic orders.", "The moments on neptunium are the spins alone, without the orbital moment, which opposes the spin and is usually as large or larger. The real moments on neptunium, and their order, may be quite different, or they may vanish.", "Neptunium has no stable isotope, so this crystal is radioactive.", "Its gap is called direct or indirect in the zone of the magnetic cell, which is twice as large as the crystal's primitive cell and folds its bands. r²SCAN puts the filled 5f levels of neptunium too high and the empty ones too low, so the real gap may be much wider than r²SCAN's, as it was by 1.5 to 2 eV in our tests of three dioxides.", "With spin–orbit coupling a gap in r²SCAN is usually too narrow, so it needn't be nearer the real one than the gap without.", "r²SCAN can choose the wrong magnetic order, or give one to a crystal that really has none."], "structure": {"cell": {"a": 4.342, "b": 6.249, "c": 11.764}, "sites": [["K", "2a", 0, 0, 0], ["Sr", "4j", 0.5, 0, 0.2791], ["Np", "2c", 0.5, 0.5, 0], ["O", "2d", 0.5, 0, 0.5], ["O", "8l", 0, 0.2225, 0.3638]], "relaxed_in": "r²SCAN", "before_relaxation": {"source": "a calculated one from the Alexandria database", "space_group": "Immm", "cell": {"a": 4.322, "b": 6.338, "c": 11.863}, "sites": [["K", "2a", 0, 0, 0], ["Sr", "4j", 0.5, 0, 0.2778], ["Np", "2c", 0.5, 0.5, 0], ["O", "2d", 0.5, 0, 0.5], ["O", "8l", 0, 0.2229, 0.3647]]}}, "values": {"formation_energy_eV_per_atom": -2.98, "energy_above_hull_meV_per_atom": 50, "cohesive_energy_eV_per_atom": 5.54, "band_gap_eV": 1.19, "gap_is_direct": false, "least_direct_gap_eV": 1.2, "density_g_per_cm3": 5.53, "volume_Å3_per_atom": 17.73, "magnetic_order": "antiferromagnetic", "kind_of_order_is_decided_in_this_method": true, "net_moment_μB_per_formula_unit": 0.0, "formation_energy_with_spin_orbit_eV_per_atom": -2.997, "band_gap_with_spin_orbit_eV": 0.98, "dimensions_of_bonding": 3, "is_polar": false, "nearest_neighbours_Å": {"Np–O": 2.12, "Sr–O": 2.42, "K–O": 3.12}, "neighbours": {"K": "10 O (2 at 3.12 and 8 at 3.21 Å)", "Sr": "7 O (2 at 2.42, 1 at 2.60 and 4 at 2.76 Å)", "Np": "6 O (4 at 2.12 and 2 at 2.17 Å) [NpO₆ octahedron, angles 82 to 98°]", "O1": "2 Np at 2.17 Å (180° apart), 2 Sr at 2.60 Å and 2 K at 3.12 Å", "O2": "1 Np at 2.12 Å, 3 Sr (1 at 2.42 and 2 at 2.76 Å) and 2 K at 3.21 Å"}, "shortest_distances_of_other_pairs_Å": {"Sr–Np": 3.39, "K–Np": 3.8, "Sr–Sr": 3.87, "K–Sr": 3.94}, "lowest_mixture_of_other_formulas": [{"formula": "K3Sr2NpO6", "space_group": "C2/m", "share_of_atoms": 0.444, "formation_energy_eV_per_atom": -2.673, "structure_is_from": "Alexandria"}, {"formula": "Sr3NpO6", "space_group": "R-3", "share_of_atoms": 0.37, "formation_energy_eV_per_atom": -3.258, "structure_is_from": "Alexandria"}, {"formula": "SrNpO3", "space_group": "Pnma", "share_of_atoms": 0.185, "formation_energy_eV_per_atom": -3.433, "structure_is_from": "OQMD"}], "energy_above_that_mixture_meV_per_atom": 50}, "notes_on_the_results": {"notes": ["Through its 7 O, Sr shares faces with 2 Np, edges with 6 Sr, and corners with 1 Sr and 2 Np. Through its 6 O, Np shares faces with 4 Sr, and corners with 4 Sr and 2 Np (Np–O–Np 180°). That count leaves out K.", "A run with spin–orbit coupling can settle in several states, so it was started both afresh and from the saved density of a run without the coupling. The start from the density gives the values with the coupling, since it ended 47 meV per Np atom below the fresh start, which had a gap of 0.87 eV. These starts can't rule out a still lower state. Each run that read the density was on the DFT code, and its time includes a repeat of the run that saved it."]}, "run_times": {"relaxation_and_ground_state": ["The learned potential PET-OMat, first guess at the structure, which DFT may not use (9 atoms): 7 s on 4 vCPUs (AMD EPYC).", "r²SCAN single point, 9 runs: from 6 s (9 atoms, 80 k-points, light settings) to 89 s (9 atoms, 360 k-points, spin-polarised) on 4 vCPUs (Intel Xeon), summing to 6.0 min.", "r²SCAN single point, 8 runs (spin-polarised): from 8 s (18 atoms, 48 k-points, light settings) to 55 s (18 atoms, 40 k-points, light settings) on 16 vCPUs, summing to 2.6 min.", "r²SCAN relaxation (9 atoms, 240 k-points, spin-polarised, 8 steps): 58 s on 16 vCPUs (Intel Xeon).", "r²SCAN single point with band energies, 3 runs (18 atoms, spin-polarised): from 7 s (30 k-points, bands at 11 k-points) to 26 s (144 k-points, bands at 48 k-points) on 16 vCPUs (AMD EPYC), summing to 55 s.", "r²SCAN+SOC single point with band energies, 2 runs (18 atoms, 30 k-points): 4.4 min (bands at 11 k-points) and 33 min (with a search for the band edges over many further k-points) on 16 vCPUs (Intel Xeon).", "r²SCAN+SOC single point with band energies, 2 runs (18 atoms, 30 k-points): 9.4 min (bands at 11 k-points) and 93 min (with a search for the band edges over many further k-points) on 4 vCPUs (Intel Xeon).", "Together these used 18 vCPU-hours."]}}